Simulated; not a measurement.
{"material": "Pt(111) on W-ended WC(0001) (tungsten carbide structure)", "family": "metal films on ceramics with which they would react", "design": {"metal": "Pt(111)", "substrate": "WC(0001):W"}, "interface": "Pt(111) on W-ended WC(0001) (tungsten carbide structure)", "metal_structure": "fcc", "model": "A clean film on a clean face, at 0 K. It is strained to a common cell with at least six of its atoms to a layer, and never to a smaller one or a multiple of that, even where the two lattices match, so it usually meets the face at many different sites. The work of adhesion is the work to part them, or twice the metal's surface energy if that is less. The contact angle follows from it by the Young–Dupré equation.", "method": "r²SCAN+rVV10 with PAW at 450 eV, in the DFT code. The learned potential PET-MAD searched for the face's reconstruction and the film's placing, and DFT relaxed the lowest that it found, with the ceramic's lower half held and the film's outer layers rigid. There is no dipole correction. Each material's crystal and surface energy, and an insulator's band edges, were calculated once beforehand, and aren't among this design's timed runs.", "check_against_measurements": {"summary": "This method failed its check. On 45 pairs that would react, changes in the work of adhesion were 1.3 J/m² from those of liquid drops, mostly read at second hand, where 0.45 was allowed and predicting none gives 0.94. Under half of the large changes had the right sign. The drops' works were divided by 0.78, for temperature. A real drop lies on the products of its reaction, while this film lies on the unreacted crystal. The angle was not scored, and the height and any barrier are unchecked.", "properties": {}}, "caution": "Some of these results are doubtful; see the notes after them.", "work_of_adhesion_J_per_m2": 4.2, "work_to_part_J_per_m2": 5.93, "work_to_part_before_sides_relax_J_per_m2": 6.94, "work_to_part_by_PET_MAD_J_per_m2": 4.97, "given_back_as_sides_relax_J_per_m2": {"film": 0.95, "ceramic": 0.05}, "contact_angle_degrees": 0, "metal_surface_energy_J_per_m2": 2.1, "ceramic_surface_energy_mean_of_both_faces_J_per_m2": 5.39, "first_layer_above_highest_ceramic_atom_angstrom": 2.08, "first_layer_to_nearest_ceramic_atom": {"Pt–W": {"least_angstrom": 2.57, "mean_angstrom": 2.67, "film_atoms": 13, "film_atoms_near_the_least": 13, "near_means_within_angstrom": 0.35}, "Pt–C": {"least_angstrom": 3.47, "mean_angstrom": 3.59, "film_atoms": 13, "film_atoms_near_the_least": 12, "near_means_within_angstrom": 0.35}}, "in_the_top_angstrom_of_a_cell_of_the_bare_face": "1 W", "area_angstrom2": 87.8, "film_principal_strains": [0.006, 0.006], "angle_as_laid_between_film_shortest_in_plane_bond_and_face_shortest_repeat_degrees": 16.1, "k_mesh": [3, 3, 1], "structure_relaxed_by_PET_MAD": {"cell_angstrom": [[-8.72, 5.035, 0.0], [-8.72, -5.035, 0.0], [0.0, 0.0, 26.997]], "elements": ["W", "W", "W", "W", "W", "W", "W", "W", "W", "W", "W", "W", "C", "C", "C", "C", "C", "C", "C", "C", "C", "C", "C", "C", "W", "W", "W", "W", "W", "W", "W", "W", "W", "W", "W", "W", "C", "C", "C", "C", "C", "C", "C", "C", "C", "C", "C", "C", "W", "W", "W", "W", "W", "W", "W", "W", "W", "W", "W", "W", "C", "C", "C", "C", "C", "C", "C", "C", "C", "C", "C", "C", "Pt", "Pt", "Pt", "Pt", "Pt", "Pt", "Pt", "Pt", "Pt", "Pt", "Pt", "Pt", "Pt", "Pt", "Pt", "Pt", "Pt", "Pt", "Pt", "Pt", "Pt", "Pt", "Pt", "Pt", "Pt", "Pt", "Pt", "Pt", "Pt", "Pt", "Pt", "Pt", "Pt", "Pt", "Pt", "Pt", "Pt", "Pt", "Pt", "Pt", "Pt", "Pt", "Pt", "Pt", "Pt", "Pt", "Pt", "Pt", "Pt", "Pt", "Pt", "Pt"], "positions_angstrom": [[-14.528, 0.013, 12.277], [-11.634, 0.063, 12.286], [-10.13, 2.553, 12.323], [-10.227, -2.478, 12.284], [-8.742, 0.027, 12.315], [-7.196, 2.467, 12.302], [-7.316, -2.527, 12.353], [-5.767, -0.05, 12.367], [-13.063, -2.493, 12.268], [-4.359, -2.527, 12.238], [-2.902, -0.005, 12.381], [-8.745, -5.066, 12.32], [-14.527, -1.679, 10.881], [-11.636, -1.654, 10.876], [-10.168, 0.857, 10.892], [-10.181, -4.193, 10.909], [-8.73, -1.673, 10.913], [-7.254, 0.813, 10.911], [-7.29, -4.198, 10.909], [-5.839, -1.7, 10.912], [-4.36, 0.83, 10.912], [-13.088, 0.835, 10.852], [-2.894, -1.678, 10.904], [-8.694, 3.344, 10.908], [-14.54, -0.001, 9.464], [-11.625, 0.006, 9.462], [-10.167, 2.521, 9.474], [-10.175, -2.516, 9.473], [-8.717, 0.0, 9.479], [-7.263, 2.512, 9.474], [-7.276, -2.518, 9.479], [-5.815, -0.007, 9.49], [-4.36, 2.514, 9.466], [-4.363, -2.514, 9.458], [-2.907, -0.0, 9.49], [-0.002, -0.0, 9.482], [-5.813, 3.356, 8.089], [-11.627, -1.678, 8.089], [-10.173, 0.839, 8.089], [-1.453, 0.839, 8.089], [-8.72, -1.678, 8.089], [-7.267, 0.839, 8.089], [-7.267, -4.196, 8.089], [-5.813, -1.678, 8.089], [-4.36, 0.839, 8.089], [-13.08, 0.839, 8.089], [-2.907, -1.678, 8.089], [-8.72, 3.356, 8.089], [-14.537, 0.001, 6.59], [-11.63, 0.001, 6.59], [-10.177, 2.518, 6.59], [-10.177, -2.516, 6.59], [-8.723, 0.001, 6.59], [-7.27, 2.518, 6.59], [-7.27, -2.516, 6.59], [-5.817, 0.001, 6.59], [-4.363, 2.518, 6.59], [-4.363, -2.516, 6.59], [-2.91, 0.001, 6.59], [-0.003, 0.001, 6.59], [-5.82, 3.357, 5.5], [-11.633, -1.677, 5.5], [-10.18, 0.84, 5.5], [-1.46, 0.84, 5.5], [-8.727, -1.677, 5.5], [-7.273, 0.84, 5.5], [-7.273, -4.195, 5.5], [-5.82, -1.677, 5.5], [-4.367, 0.84, 5.5], [-13.087, 0.84, 5.5], [-2.913, -1.677, 5.5], [-8.727, 3.357, 5.5], [-15.95, 5.742, 14.453], [-13.141, 3.625, 14.482], [-10.704, 3.644, 14.689], [-16.982, 8.185, 14.554], [-13.066, 6.163, 14.511], [-17.878, 3.575, 14.478], [-15.478, 3.072, 14.893], [-13.114, 0.901, 14.362], [-18.98, 6.019, 14.468], [-10.123, 6.128, 14.428], [-16.023, 0.628, 14.382], [-23.132, 3.425, 14.396], [-20.464, 3.508, 14.426], [-17.342, 6.617, 16.868], [-14.646, 5.833, 16.895], [-11.96, 5.048, 16.876], [-9.29, 4.303, 16.931], [-15.345, 8.552, 16.909], [-19.39, 4.61, 16.857], [-16.714, 3.961, 17.024], [-13.905, 3.088, 17.026], [-20.021, 7.276, 16.907], [-21.404, 2.7, 16.883], [-18.696, 1.96, 16.929], [-15.994, 1.202, 16.968], [-22.052, 5.386, 16.926], [-18.463, 7.765, 19.23], [-15.78, 6.99, 19.23], [-13.097, 6.216, 19.23], [-10.414, 5.441, 19.23], [-7.73, 4.666, 19.23], [-20.475, 5.828, 19.23], [-17.792, 5.054, 19.23], [-15.109, 4.279, 19.23], [-12.426, 3.505, 19.23], [-22.488, 3.892, 19.23], [-19.804, 3.117, 19.23], [-17.121, 2.343, 19.23], [-14.438, 1.568, 19.23], [-16.227, 5.441, 21.497], [-13.544, 4.666, 21.497], [-10.861, 3.892, 21.497], [-16.898, 8.152, 21.497], [-14.215, 7.377, 21.497], [-18.239, 3.505, 21.497], [-15.556, 2.73, 21.497], [-12.873, 1.956, 21.497], [-18.91, 6.216, 21.497], [-11.532, 6.603, 21.497], [-17.568, 0.794, 21.497], [-23.606, 5.054, 21.497], [-20.922, 4.279, 21.497]]}, "structure_relaxed_by_DFT": {"cell_angstrom": [[-8.72, 5.035, 0.0], [-8.72, -5.035, 0.0], [0.0, 0.0, 26.997]], "elements": ["W", "W", "W", "W", "W", "W", "W", "W", "W", "W", "W", "W", "C", "C", "C", "C", "C", "C", "C", "C", "C", "C", "C", "C", "W", "W", "W", "W", "W", "W", "W", "W", "W", "W", "W", "W", "C", "C", "C", "C", "C", "C", "C", "C", "C", "C", "C", "C", "W", "W", "W", "W", "W", "W", "W", "W", "W", "W", "W", "W", "C", "C", "C", "C", "C", "C", "C", "C", "C", "C", "C", "C", "Pt", "Pt", "Pt", "Pt", "Pt", "Pt", "Pt", "Pt", "Pt", "Pt", "Pt", "Pt", "Pt", "Pt", "Pt", "Pt", "Pt", "Pt", "Pt", "Pt", "Pt", "Pt", "Pt", "Pt", "Pt", "Pt", "Pt", "Pt", "Pt", "Pt", "Pt", "Pt", "Pt", "Pt", "Pt", "Pt", "Pt", "Pt", "Pt", "Pt", "Pt", "Pt", "Pt", "Pt", "Pt", "Pt", "Pt", "Pt", "Pt", "Pt", "Pt", "Pt"], "positions_angstrom": [[-14.521, -0.036, 12.276], [-11.658, 0.02, 12.277], [-10.172, 2.516, 12.272], [-10.212, -2.51, 12.278], [-8.749, 0.028, 12.283], [-7.265, 2.479, 12.277], [-7.268, -2.518, 12.389], [-5.786, 0.032, 12.277], [-13.08, -2.516, 12.243], [-4.32, -2.506, 12.279], [-2.874, 0.018, 12.276], [-8.73, -5.074, 12.28], [-14.537, -1.684, 10.893], [-11.63, -1.671, 10.894], [-10.184, 0.841, 10.904], [-10.165, -4.193, 10.904], [-8.711, -1.684, 10.955], [-7.27, 0.83, 10.903], [-7.268, -4.184, 10.954], [-5.823, -1.683, 10.955], [-4.353, 0.84, 10.894], [-13.087, 0.846, 10.902], [-2.899, -1.669, 10.903], [-8.716, 3.346, 10.903], [-14.537, 0.005, 9.465], [-11.628, 0.002, 9.458], [-10.174, 2.517, 9.459], [-10.168, -2.517, 9.466], [-8.72, -0.004, 9.467], [-7.268, 2.515, 9.458], [-7.267, -2.517, 9.49], [-5.816, -0.005, 9.465], [-4.36, 2.518, 9.452], [-4.364, -2.516, 9.467], [-2.905, 0.0, 9.459], [0.003, 0.003, 9.467], [-5.813, 3.356, 8.089], [-11.627, -1.678, 8.089], [-10.173, 0.839, 8.089], [-1.453, 0.839, 8.089], [-8.72, -1.678, 8.089], [-7.267, 0.839, 8.089], [-7.267, -4.196, 8.089], [-5.813, -1.678, 8.089], [-4.36, 0.839, 8.089], [-13.08, 0.839, 8.089], [-2.907, -1.678, 8.089], [-8.72, 3.356, 8.089], [-14.537, 0.001, 6.59], [-11.63, 0.001, 6.59], [-10.177, 2.518, 6.59], [-10.177, -2.516, 6.59], [-8.723, 0.001, 6.59], [-7.27, 2.518, 6.59], [-7.27, -2.516, 6.59], [-5.817, 0.001, 6.59], [-4.363, 2.518, 6.59], [-4.363, -2.516, 6.59], [-2.91, 0.001, 6.59], [-0.003, 0.001, 6.59], [-5.82, 3.357, 5.5], [-11.633, -1.677, 5.5], [-10.18, 0.84, 5.5], [-1.46, 0.84, 5.5], [-8.727, -1.677, 5.5], [-7.273, 0.84, 5.5], [-7.273, -4.195, 5.5], [-5.82, -1.677, 5.5], [-4.367, 0.84, 5.5], [-13.087, 0.84, 5.5], [-2.913, -1.677, 5.5], [-8.727, 3.357, 5.5], [-15.966, 5.799, 14.4], [-14.034, 3.636, 14.378], [-11.423, 3.469, 14.437], [-17.439, 8.155, 14.438], [-12.929, 5.991, 14.401], [-17.92, 3.641, 14.386], [-15.972, 2.526, 15.287], [-13.157, 0.86, 14.397], [-19.096, 5.992, 14.441], [-10.118, 5.925, 14.399], [-15.998, 0.285, 14.38], [-23.232, 3.178, 14.398], [-20.517, 3.433, 14.4], [-17.73, 6.45, 16.822], [-15.036, 5.631, 16.912], [-12.341, 4.889, 16.844], [-9.743, 4.068, 16.833], [-15.718, 8.284, 16.848], [-19.808, 4.48, 16.843], [-17.198, 3.841, 17.044], [-14.206, 2.948, 17.038], [-20.395, 7.143, 16.83], [-21.768, 2.529, 16.826], [-19.099, 1.772, 16.916], [-16.464, 0.794, 17.044], [-22.446, 5.218, 16.92], [-18.862, 7.563, 19.193], [-16.179, 6.788, 19.193], [-13.496, 6.014, 19.193], [-10.813, 5.239, 19.193], [-8.13, 4.465, 19.193], [-20.874, 5.626, 19.193], [-18.191, 4.852, 19.193], [-15.508, 4.077, 19.193], [-12.825, 3.303, 19.193], [-22.887, 3.69, 19.193], [-20.204, 2.916, 19.193], [-17.521, 2.141, 19.193], [-14.838, 1.366, 19.193], [-16.626, 5.239, 21.459], [-13.943, 4.465, 21.459], [-11.26, 3.69, 21.459], [-17.297, 7.95, 21.459], [-14.614, 7.176, 21.459], [-18.639, 3.303, 21.459], [-15.956, 2.528, 21.459], [-13.272, 1.754, 21.459], [-19.309, 6.014, 21.459], [-11.931, 6.401, 21.459], [-17.968, 0.592, 21.459], [-24.005, 4.852, 21.459], [-21.322, 4.077, 21.459]]}, "work_of_adhesion_is_capped": "The calculated work to part is larger than the metal's own work of cohesion, so the work of adhesion is the latter. The work to part is the interface's, and a margin of under about 0.1 J/m² doesn't settle which would break first.", "notes_on_the_results": {"warnings": ["The first layer's atoms have moved sideways against one another by 1.0 Å in rms, so that layer has turned or rearranged under the rest of the film, and the results are for that structure. In PET-MAD this placing takes 4.97 J/m² to part, against a median of 4.95 for all 16.", "By PET-MAD's energies of known phases, these two would react, by 0.17 eV an atom. This is their contact before any new phase has grown."]}, "run_times": ["search of a film's placings with PET-MAD (124 atoms): 118 s on 16 vCPUs (AMD EPYC).", "r²SCAN+rVV10 relaxation of a slab, 5 runs (52 to 124 atoms): 56 to 1,678 s each on 16 vCPUs (Intel Xeon)."]}